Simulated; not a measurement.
{"formula": "SrLaAlO4", "space_group": "I4mm", "property": "band gap under pressure", "method": {"name": "r²SCAN, from cells of slightly less and more volume with the shape and atoms relaxed, at 0 K", "program": "dft", "known_error": "In our tests of r²SCAN on nine mostly stiff crystals without moments, the gap's dE/d ln V was on average 1.0 eV from the measured one and its dE/dP 7 meV per GPa, though a soft crystal's error per GPa can be many times that."}, "notes": ["The remaining notes are on the crystal's structure and ground state.", "The gap in r²SCAN is typically 20 to 30% too narrow, by our tests."], "caution": "Some of these results are doubtful; see the notes after them.", "values": {"gap_slope_with_pressure_meV_per_GPa": -8.1, "gap_slope_with_log_volume_eV": 1.3, "least_direct_gap_slope_with_log_volume_eV": 0.88, "hydrostatic_bulk_modulus_GPa": 161}, "structure": {"cell": {"a": 3.766, "c": 12.512}, "sites": [["Sr", "2a", 0, 0, 0], ["La", "2a", 0, 0, 0.2838], ["Al", "2a", 0, 0, 0.6365], ["O", "2a", 0, 0, 0.4795], ["O", "2a", 0, 0, 0.8028], ["O", "4b", 0, 0.5, 0.1461]], "relaxed_in": "r²SCAN", "starting_structure": "a calculated one from the Materials Project"}, "ground_state": {"method": "r²SCAN", "program": "dft", "energy_above_hull_meV_per_atom": 5, "band_gap_eV": 3.53, "magnetic_order": "none"}, "notes_on_the_results": {"notes": ["With 2% less and more volume (steps of 0.02 in ln V), and the shape and atoms relaxed, the pressure changes by +3.37 and −3.07 GPa, which is a bulk modulus of 161 GPa. Each 1% of volume changes a by 0.34% and c by 0.32%.", "The r²SCAN gap changes by −28 meV when squeezed and by +24 meV when stretched, so dE/d ln V is 1.30 eV and dE/dP is −8.1 meV per GPa.", "The least direct gap changes by −19 meV when squeezed and by +16 meV when stretched, so its dE/d ln V is 0.88 eV and its dE/dP is −5.5 meV per GPa.", "A slope of under 1 eV in the volume is within the method's error, so even its sign is unsure.", "The remaining notes are on the crystal's structure and ground state.", "The crystal lies 5 meV per atom above another structure of this formula, one from our own calculations in space group C2/m."]}, "run_times": {"this_property": ["r²SCAN relaxation in a fixed cell, 5 runs (7 atoms, 400 k-points): from 14 s (2 steps) to 25 s (5 steps) on 4 vCPUs (AMD EPYC), summing to 93 s.", "r²SCAN single point with band energies, 3 runs (7 atoms, 100 k-points, bands at 51 k-points): 8 to 10 s each on 4 vCPUs (AMD EPYC), summing to 26 s.", "Together these used 7.9 vCPU-minutes."]}}